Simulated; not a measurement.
{"property": "adsorption energy", "adsorbate": "BuSH", "adsorbate_name": "butanethiol", "adsorbate_formula": "C4H10S", "surface": "bare Ru(0001)", "series": ["Adsorption of H2S and the thiols, RSH, on bare Ru(0001), changing the group R", "Adsorption of butyl compounds, BuX, on bare Ru(0001), changing the head group X", "Adsorption of BuSH on the close-packed faces of bare metals, changing the metal", "Adsorption of BuSH on the metals, nitrides and oxides that meet in selective deposition, changing the surface", "Adsorption of BuSH on Ru(0001), changing how the surface is ended"], "definition": "The energy of the slab with one adsorbate, less those of the relaxed clean slab and the free adsorbate, so that a negative one means binding. It has no zero-point, thermal or spin–orbit term.", "method": "Plane-wave PAW DFT, with a dipole correction and Gaussian smearing of 0.2 eV, extrapolated to none. r²SCAN+rVV10 relaxed the slabs at a cutoff of 570 eV with a shifted 2×2 mesh, and their energies are single points with a shifted 3×3 mesh. rev-vdW-DF2 and vdW-DF2 each relaxed the lowest structure and its references again, with no search of its own (so a looser form may be lower in it) and with the slab scaled to its own lattice, at 510 eV (570 for vdW-DF2). The free adsorbate is in a box, at Γ with 0.01 eV of smearing, relaxed from a conformer that the learned potential OrbMol chose. The DFT code's cutoffs are the middle of a smooth edge, and its single points have its search for lower electronic states. The slab's runs have no spin.", "slab": "The slab was cut from the bulk crystal, with 4 atomic layers. The lowest 2 are held at the bulk's places. Its cell has 64 Ru, and one adsorbate on one side, which is 0.99 per nm².", "search": "The learned potential PET-MAD with D3 and another learned potential proposed poses from 240 starts and 48 further moves. DFT took a few steps in 13 trials, and went on to relax 7. The search was for the whole molecule, and didn't look for its reactions, whose products may lie much lower. Starts were put in contact, so a barrier may lie between the gas and a structure here.", "known_errors": "Against 16 measured energies of NH₃ and small organic molecules on Cu, Ag, Au and Pt, r²SCAN+rVV10 failed our check. It missed them by 0.22 eV on average (31% of their mean), always binding too strongly, and changes between like cases by 0.22 eV (42%). The other methods' errors in the energies were 11% in rev-vdW-DF2, 34% in vdW-DF2 and 55% in RPBE (4 cases). Against the RPA on its own structures, on Cu, Ru, Mo and TiN, r²SCAN+rVV10 bound molecules more strongly by 0.42 eV on average (44%, in 38 cases), and atoms and radicals by 0.45 eV (12%, in 17). rev-vdW-DF2 did so by 21% and 13%. In 70 random cases, two searches that were at least as thorough as this one differed by over 0.05 eV in five (by up to 1.2 eV, or about 50%), and in a sixth only one of them found a minimum with the molecule whole. So a lower structure is missed in a few per cent or more. In 25 cases, 1.3 to 2 times the area moved the energy by 0.02 eV on average (1%), and 0.19 at most. On ten metallic faces two more held layers moved CO's and O's energies by 0.06 eV on average (2%), and by 0.13 at most.", "adsorption_energy_eV": {"r²SCAN+rVV10": -2.09, "rev-vdW-DF2": -1.84, "vdW-DF2": -1.03}, "agreement": "The 3 functionals agree on the sign. They span 1.06 eV, or 51% of r²SCAN+rVV10's value.", "lower_product_from_another_start": {"about": "So in r²SCAN+rVV10 the whole adsorbate is at best metastable. The barrier to this wasn't calculated and may be high, and other products may lie lower.", "binding": "It is split into C4H9S (bonded to the surface's Ru) and H (bonded to the surface's Ru). Within the adsorbate 1 S–H bond opened.", "energy_from_the_same_zero_eV": {"r²SCAN+rVV10": -3.57, "rev-vdW-DF2": -3.22, "vdW-DF2": -2.14}}, "log10_of_the_desorption_rate_per_s": {"about": "Only an estimate, which takes the binding energy for the barrier. Its prefactor of 1e16 per second is assumed, and could be off by two or three powers of ten. Each 0.1 eV of error in the energy is about another, and r²SCAN+rVV10 mostly binds too strongly, so the true rate is probably higher, and may lie outside the range. A reaction may come first.", "150 °C": {"r²SCAN+rVV10": -9, "range_over_the_functionals": [-9, 4]}, "300 °C": {"r²SCAN+rVV10": -2, "range_over_the_functionals": [-2, 7]}}, "in_r²SCAN+rVV10": {"geometry": {"about": "A bond here is a distance within 0.4 Å of the sum of two covalent radii, or 0.3 Å with H.", "binding": "Its S is bonded to 2 Ru of the surface.", "bonds_to_the_surface": {"adsorbate S (which had bonds to 1 C and 1 H) to surface Ru": {"ang": [2.3, 2.33], "bond_index_ICOBI": [0.43, 0.39]}}, "height_of_its_lowest_S_over_the_outermost_Ru_ang": 1.93, "its_most_changed_bonds_free_and_adsorbed_ang": {"S–C": [[1.82, 1.849]], "S–H": [[1.343, 1.361]]}, "angles_free_and_adsorbed_deg": {"at its bonded S": [[96.6], [96.5]]}, "largest_move_in_the_slab_but_for_H_ang": {"Ru": 0.07}, "shortest_distance_to_its_periodic_images_ang": 5.97}, "parts_of_the_energy_eV": {"straining_the_slab": 0.1, "straining_the_adsorbate": 0.06, "between_its_periodic_images_without_the_slab": 0.0, "joining_the_two_in_those_shapes": -2.25}, "rVV10's_term_within_the_whole_eV": -0.58, "bader_charges_e": {"net_on_the_adsorbate's_atoms": -0.01, "at_its_closest_bonds_before_and_after": {"adsorbate S (which had bonds to 1 C and 1 H)": [0.0, -0.08], "surface Ru": [-0.06, 0.03]}}, "dipole_of_the_free_adsorbate_debye": 1.87, "work_function_clean_and_covered_eV": [5.15, 3.99], "d_band_centre_of_the_clean_site_from_the_fermi_level_eV": {"Ru": -1.59}, "other_relaxed_structures": [{"binding": "Its S is bonded to 2 Ru of the surface.", "closest_bonds": ["adsorbate S (which had bonds to 1 C and 1 H) to surface Ru, 2.30 Å", "adsorbate S (which had bonds to 1 C and 1 H) to surface Ru, 2.32 Å"], "energy_from_the_same_zero_eV": -2.06}], "structure": {"about": "In Å, from the slab's nearest atom, with z along the outward normal.", "cell_ang": [[10.788, 0.0, 0.0], [-5.394, 9.343, 0.0], [0.0, 0.0, 27.0]], "adsorbate": ["C 2.04 1.92 4.08", "C 0.97 0.86 3.89", "C 1.56 -0.46 3.43", "C 0.56 -1.58 3.19", "S -0.68 -1.13 1.89", "H 2.78 1.62 4.83", "H 2.58 2.09 3.13", "H 1.61 2.88 4.39", "H 0.25 1.21 3.14", "H 0.41 0.72 4.82", "H 2.13 -0.30 2.51", "H 2.29 -0.83 4.17", "H -0.02 -1.84 4.07", "H 1.04 -2.48 2.79", "H -1.57 -0.53 2.72"], "nearest_atoms_of_the_slab": ["Ru 0.00 0.00 0.00", "Ru -1.35 -2.36 0.02", "Ru 2.71 0.00 -0.05", "Ru 1.39 -2.38 -0.05", "Ru -2.75 0.02 -0.06", "Ru 1.34 2.35 -0.05", "Ru 4.04 2.33 -0.04", "Ru -1.36 2.34 -0.05", "Ru 0.00 -4.69 -0.05", "Ru 4.04 -2.34 -0.05"]}}, "as_the_other_functionals_relaxed_it": {"rev-vdW-DF2": {"lattice_longer_by_percent": 0.5, "bond_from_its_S_to_Ru_ang": 2.32}, "vdW-DF2": {"lattice_longer_by_percent": 3.6, "bond_from_its_S_to_Ru_ang": 2.43}}, "orbital_levels_from_the_vacuum_eV": {"about": "An empty level within 1.2 eV of the vacuum is left out.", "r²SCAN+rVV10": {"free_adsorbate": {"highest_filled": -5.72}}}, "runs_below": "They are those on the slab with its adsorbate, and any that ran out of memory. The references' had like inputs, and are left out with their warnings. The first steps were stopped after six on purpose, which the DFT code can call a failure.", "run_times": ["relaxations with a learned potential, and not DFT (79 atoms): 28 s on one shared H100.", "search for poses with the learned potential PET-MAD-S 1.6.0 and D3 (79 atoms): 985 s on 16 vCPUs (AMD EPYC).", "r²SCAN+rVV10 first steps from several poses in the DFT code, 4 runs (79 atoms): 383 to 1,205 s each on 8 vCPUs (AMD EPYC).", "r²SCAN+rVV10 relaxation, 7 runs (79 atoms): 91 to 1,110 s each on 8 vCPUs (AMD EPYC).", "r²SCAN+rVV10 single point, 5 runs (79 atoms): 374 to 561 s each on 8 vCPUs (AMD EPYC).", "rev-vdW-DF2 relaxation, 2 runs (79 atoms): 360 to 456 s each on 8 vCPUs (AMD EPYC).", "rev-vdW-DF2 single point, 2 runs (79 atoms): 116 to 125 s each on 8 vCPUs (AMD EPYC).", "vdW-DF2 relaxation, 2 runs (79 atoms): 709 to 826 s each on 8 vCPUs (AMD EPYC).", "vdW-DF2 single point, 2 runs (79 atoms): 110 to 117 s each on 8 vCPUs (AMD EPYC)."]}